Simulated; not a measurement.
{"formula": "LuMnO3", "space_group": "P6_3cm", "property": "band gap", "method": {"name": "HSE06, without phonons or spin–orbit coupling", "program": "dft", "known_error": "In our tests on 44 magnetic insulators of 3d metals, HSE06 missed the measured gap, mostly an edge of absorption, by 0.7 eV on average, and was usually too wide."}, "notes": ["Excitations within a partly filled d shell can absorb light far below this gap.", "The remaining notes are on the crystal's structure and ground state.", "r²SCAN+U can choose the wrong magnetic order, or give one to a crystal that really has none."], "caution": "The crystal's structure or ground state is in some doubt; see the notes after the results.", "values": {"band_gap_eV": 2.64, "gap_type": "direct", "valence_top_at": "Γ", "conduction_bottom_at": "Γ", "least_direct_gap_eV": 2.64, "sizes_of_the_largest_moments_within_atomic_spheres_μB": {"Mn": 3.26}}, "measured": ["Measured: band gap 1.1 eV (single crystal, onset of optical conductivity).", "Measured: ordered moment 3.7 μB (hexagonal YMnO3 type, for Mn, neutron diffraction).", "Measured: ordered moment 3.3 μB (for Mn, 10 K, neutron powder diffraction).", "Measured on LuMnO3 (P63cm): smallest direct gap 1.5 eV (film, direct Tauc plot)."], "structure": {"cell": {"a": 6.03, "c": 11.391}, "sites": [["Lu", "2a", 0, 0, 0], ["Lu", "4b", "1/3", "2/3", 0.0462], ["Mn", "6c", 0.3335, 0, 0.2762], ["O", "2a", 0, 0, 0.3022], ["O", "4b", "1/3", "2/3", 0.2541], ["O", "6c", 0.304, 0, 0.1117], ["O", "6c", 0.3624, 0, 0.4403]], "relaxed_in": "r²SCAN+U (U = 1.7 eV on Mn)", "starting_structure": "a measured one from the Crystallography Open Database"}, "ground_state": {"method": "r²SCAN+U", "program": "dft", "energy_above_hull_meV_per_atom": 0, "band_gap_eV": 1.31, "magnetic_order": "ferrimagnetic", "kind_of_order_is_decided_in_this_method": false}, "notes_on_the_results": {"notes": ["Both edges belong to the majority spin.", "The remaining notes are on the crystal's structure and ground state.", "The magnetic order is undecided, since the lowest states are too close to rank with confidence.", "The gap depends on the order: in r²SCAN+U and on the same k-points, another state, with opposed spins and no net moment, has a gap that is 0.07 eV wider."]}, "run_times": {"this_property": ["HSE06 single point with band energies (30 atoms, 24 k-points, bands at 3 k-points, spin-polarised): 2.8 min on 16 vCPUs (AMD EPYC)."]}}